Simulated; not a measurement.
{"formula": "GeI2", "space_group": "R-3m", "property": "band gap under pressure", "method": {"name": "r²SCAN+rVV10, from cells of slightly less and more volume with the shape and atoms relaxed, at 0 K", "program": "dft", "known_error": "In our tests of r²SCAN on nine mostly stiff crystals without moments, the gap's dE/d ln V was on average 1.0 eV from the measured one and its dE/dP 7 meV per GPa, though a soft crystal's error per GPa can be many times that."}, "notes": ["Its molecules, chains or layers are only weakly bound to one another, so the modulus, and any slope per GPa, is rough.", "The slopes leave out spin–orbit coupling, which can change them.", "The remaining notes are on the crystal's structure and ground state.", "The gap of a halide in r²SCAN+rVV10 is typically 25 to 35% too narrow, by our tests.", "With spin–orbit coupling a gap in r²SCAN+rVV10 is usually too narrow, so it needn't be nearer the real one than the gap without."], "structure": {"cell": {"a": 4.22, "c": 20.839}, "sites": [["Ge", "3a", 0, 0, 0], ["I", "6c", 0, 0, 0.2494]], "relaxed_in": "r²SCAN+rVV10", "starting_structure": "a calculated one from the Materials Project"}, "values": {"gap_slope_with_pressure_meV_per_GPa": -67.0, "gap_slope_with_log_volume_eV": 1.15, "least_direct_gap_slope_with_log_volume_eV": 2.41, "hydrostatic_bulk_modulus_GPa": 17.2}, "ground_state": {"method": "r²SCAN+rVV10", "program": "dft", "energy_above_hull_meV_per_atom": 0, "band_gap_eV": 2.19, "band_gap_with_spin_orbit_eV": 2.06, "magnetic_order": "none"}, "notes_on_the_results": {"notes": ["With 2% less and more volume (steps of 0.02 in ln V), and the shape and atoms relaxed, the pressure changes by +0.37 and −0.32 GPa, which is a bulk modulus of 17.2 GPa. Each 1% of volume changes a by 0.22% and c by 0.56%.", "The r²SCAN+rVV10 gap changes by −24 meV when squeezed and by +22 meV when stretched, so dE/d ln V is 1.15 eV and dE/dP is −67.0 meV per GPa.", "The least direct gap changes by −50 meV when squeezed and by +47 meV when stretched, so its dE/d ln V is 2.41 eV and its dE/dP is −140.6 meV per GPa.", "The remaining notes are on the crystal's structure and ground state.", "The crystal's relaxation began in space group P-3m1 with 9 atoms in the primitive cell, and ended within 0.03 Å of the higher symmetry of space group R-3m."]}, "run_times": {"this_property": ["r²SCAN+rVV10 relaxation in a fixed cell, 5 runs (3 atoms, 392 k-points): from 4 s (1 step) to 14 s (2 steps) on 4 vCPUs, summing to 43 s.", "r²SCAN+rVV10 single point with band energies, 3 runs (3 atoms, 108 k-points): from 3 s (bands at 40 k-points) to 3 s (bands at 41 k-points) on 4 vCPUs (AMD EPYC), summing to 9 s.", "Together these used 3.5 vCPU-minutes."]}}